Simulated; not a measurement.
{"step": "C–H + H′₂ → C–H′ + HH′", "site": "a dangling bond on C, backed by three Si", "place": "0.8 Å into the 4H-SiC from interface 2, the C face, (000-1), of 4H-SiC under SiO₂", "stack": "SiO₂ on the polar faces of 4H-SiC", "series": ["a molecule that takes the H off one passivated site (at H187, a dangling bond on C, backed by three Si) in a stack of SiO₂ on the polar faces of 4H-SiC, by the molecule", "the step X–H + H′₂ → X–H′ + HH′ (X is the site's own atom), at the dangling bonds in a stack of SiO₂ on the polar faces of 4H-SiC"], "model": "The clean cell has 282 atoms and is 11.1 × 11.1 Å in the plane. It repeats 15 Å of 4H-SiC and 11 Å of amorphous SiO₂, with no vacuum. In the plane the 4H-SiC has r²SCAN's lattice constant (a = 3.078 Å). The film is one small, fully bonded network of about 2.2 g/cm³, which stands in for the glass. Interface 1 has 11 Si–O bonds to the film, with one C adatom on three Si. Interface 2 has eight C–Si and three C–O bonds to the film. The cell is one of 48 networks that were annealed by switching bonds under a model of springs, with eight H atoms on chosen sorts of site. The learned potential PET-MAD relaxed the lowest, and r²SCAN chose among eight for a low energy, a clean gap, a small field in the channel and a usual density. The cell was aged until 47 anneals and pushes with PET-MAD proposed nothing that r²SCAN put 0.01 eV lower. r²SCAN then relaxed its atoms and its period. A real interface has many local structures, and this is only one.", "method": "Plane-wave PAW DFT in our DFT code, with waves that fade out about a cutoff of 510 eV and end at 561, the one k-point (¼, ¼, ¼) and 0.01 eV of Gaussian smearing. A model of springs sketched routes for this step, with its possible partners and the sides from which they meet. PET-MAD and another learned potential followed those, and proposed 2 routes. The meta-GGA r²SCAN took a single point at each one's top, and relaxed the ends of each, with all atoms free in a fixed lattice. It ran a climbing-image nudged elastic band of five inner images on 1 of them. The screened hybrid HSE06 then relaxed that route's ends and band again. The values in the double range-separated hybrid HISS are single points on HSE06's structures. The values in r²SCAN+rVV10 and the GGA RPBE are single points on r²SCAN's structures. The periodic images of each stage's fitted dipole are removed by this study's own model of layered dielectrics. Every functional's start, top and end were solved with a search for lower electronic states. This is one step at one site of one model, and another mechanism can be lower. The energies have no vibrations, tunnelling or temperature.", "known_errors": "Against 10 measured activation energies of H₂'s reaction with dangling bonds and of the H's loss, with zero-point terms, HSE06 was 0.35 eV off on average (16% of their size). That missed our marks, but beat predicting no change between like cases. The others' mean misses were: HISS 0.36 eV (17%), r²SCAN 0.39 eV (18%). At the Si and Ge of a channel, its barriers counted from H₂ in the gas were on average 0.33 eV too low (21%), and its energies to free an H atom 0.48 eV too high (18%). Some of the measured barriers count from H₂ dissolved in the oxide, which could move that first error by 0.1 eV (6%) either way. Those are all in Si, SiGe, SiC or SiO₂, and no other material's, passivant's or step's energy was checked. In 162 cases drawn at random, a wider search from another seed found a top over 0.1 eV lower in r²SCAN for 11, by up to 1.05 eV (65% of its barrier). In 124 cases, VASP's r²SCAN barrier on the same structures differed by 0.01 eV on average (0.9%).", "conventions": "The reaction energy is the end's less the start's. Each is this route's own local minimum, with the reactants or the products side by side, and their lowest form can lie well under it. Atoms keep their numbers in the clean stack, but for added ones and the site's own H, which follow those, and z runs across the layers. Each near atom is given in one periodic image, so a bond may cross the cell's edge. An IAO charge is an atom's charge in our DFT code's intrinsic atomic orbitals.", "bonds_in_HSE06": {"broken": ["C2–H283", "H284–H285"], "formed": ["C2–H284", "H283–H285"]}, "barrier_eV": {"HSE06": 3.62, "HISS": 3.83, "r²SCAN": 3.59, "r²SCAN+rVV10": 3.56, "RPBE": 3.52}, "reverse_barrier_eV": {"HSE06": 3.62, "HISS": 3.83, "r²SCAN": 3.59, "r²SCAN+rVV10": 3.56, "RPBE": 3.52}, "reaction_energy_eV": {"HSE06": 0.0, "HISS": 0.0, "r²SCAN": 0.0, "r²SCAN+rVV10": 0.0, "RPBE": 0.0}, "eV over the neutral passivated site alone and H₂ in the gas": {"start": {"HSE06": 0.12, "HISS": 0.08, "r²SCAN": 0.06, "r²SCAN+rVV10": -0.05, "RPBE": 0.35}, "top": {"HSE06": 3.74, "HISS": 3.91, "r²SCAN": 3.65, "r²SCAN+rVV10": 3.51, "RPBE": 3.87}, "end": {"HSE06": 0.12, "HISS": 0.08, "r²SCAN": 0.06, "r²SCAN+rVV10": -0.05, "RPBE": 0.35}}, "agreement_of_the_functionals": {"spread_of_the_barrier": "0.31 eV, or 9% of HSE06's barrier", "all_give_the_reaction_energy_one_sign": true}, "paths": {"HSE06": {"distance_along_it_angstrom": [0.0, 2.11, 4.09, 5.67, 7.44, 9.87, 11.65], "uncorrected_energy_eV": [0.0, 0.34, 0.61, 3.63, 0.62, 0.23, 0.0], "lengths_angstrom": {"C2–H283": [1.1, 1.1, 1.09, 2.0, 2.81, 4.39, 4.98], "C2–H284": [5.58, 4.24, 2.9, 1.99, 1.09, 1.1, 1.1], "H283–H285": [3.99, 2.83, 1.82, 0.9, 0.73, 0.74, 0.74], "H284–H285": [0.74, 0.74, 0.74, 0.94, 1.85, 3.2, 4.59]}}, "r²SCAN": {"distance_along_it_angstrom": [0.0, 1.88, 3.95, 5.65, 7.24, 9.54, 11.86], "uncorrected_energy_eV": [0.0, 0.27, 0.63, 3.6, 0.66, 0.39, 0.0], "lengths_angstrom": {"C2–H283": [1.1, 1.1, 1.1, 2.0, 2.78, 3.73, 4.99], "C2–H284": [5.55, 4.36, 3.0, 1.99, 1.09, 1.1, 1.1], "H283–H285": [4.01, 3.03, 1.86, 0.91, 0.73, 0.74, 0.74], "H284–H285": [0.74, 0.74, 0.74, 0.95, 1.69, 3.09, 4.57]}}}, "hydrogen's_vibrations_in_r²SCAN": {"moving_atoms_with_all_others_held": ["H283", "H284", "H285"], "harmonic_modes_per_cm": {"start": [183, 210, 276, 315, 398, 926, 954, 2914, 4430], "top": ["1507i", 298, 441, 539, 699, 1026, 1444, 2382, 3287], "end": [179, 185, 264, 309, 396, 927, 954, 2913, 4437]}, "zero_point_energy_to_add_eV": {"barrier": {"H": -0.03, "D": -0.021}, "reverse_barrier": {"H": -0.028, "D": -0.02}, "reaction_energy": {"H": -0.003, "D": -0.002}}}, "rates": {"about": "Estimates as (kT/h) exp(−barrier/kT), with any zero-point term above, and with no entropy or tunnelling. They are for atoms that already lie as at that end, so the supply of a reactant isn't in them. A barrier under 0.15 eV has none, nor has a path with no top between its ends, or an end that is held or that lies over a dip. The isotope ratio is from the harmonic partition functions of the modes above. An error of 0.1 eV is a factor of 18 at 125 °C, and of 6 at 400 °C.", "forward at 125 °C": {"log10_per_second": {"HSE06": -32.5, "HISS": -35.2, "r²SCAN": -32.1, "r²SCAN+rVV10": -31.8, "RPBE": -31.3}, "spread_in_decades": 3.9, "rate_over_that_with_D_for_every_moving_H": 2.2}, "forward at 400 °C": {"log10_per_second": {"HSE06": -13.7, "HISS": -15.3, "r²SCAN": -13.5, "r²SCAN+rVV10": -13.3, "RPBE": -13.0}, "spread_in_decades": 2.3, "rate_over_that_with_D_for_every_moving_H": 2.0}, "reverse at 125 °C": {"log10_per_second": {"HSE06": -32.5, "HISS": -35.2, "r²SCAN": -32.2, "r²SCAN+rVV10": -31.8, "RPBE": -31.3}, "spread_in_decades": 3.9, "rate_over_that_with_D_for_every_moving_H": 2.2}, "reverse at 400 °C": {"log10_per_second": {"HSE06": -13.7, "HISS": -15.3, "r²SCAN": -13.5, "r²SCAN+rVV10": -13.3, "RPBE": -13.0}, "spread_in_decades": 2.3, "rate_over_that_with_D_for_every_moving_H": 2.0}}, "electrons_in_HSE06": {"gap of 4H-SiC, eV": 3.13, "start": {"iao_charges": {"H283": 0.21, "H284": 0.0, "H285": 0.0, "C2": -0.99}}, "top": {"iao_charges": {"H283": 0.23, "H284": 0.26, "H285": 0.16, "C2": -1.2}, "localised orbitals over the valence edge of 4H-SiC": [{"eV": 0.35, "spin": "both", "filling": 1.0, "largest_shares": {"C2": 0.4}}]}, "end": {"iao_charges": {"H283": 0.0, "H284": 0.21, "H285": 0.0, "C2": -0.99}}}, "ends_in_HSE06": {"start": [{"atom": "H283", "bonds_angstrom": {"C2": 1.097}}, {"atom": "H284", "bonds_angstrom": {"H285": 0.742}}, {"atom": "H285", "bonds_angstrom": {"H284": 0.742}}, {"atom": "C2", "bonds_angstrom": {"H283": 1.097, "Si17": 1.861, "Si19": 1.876, "Si16": 1.877}, "bond_angles_degrees": [106.2, 108.5, 108.6, 108.8, 112.1, 112.4]}], "end": [{"atom": "H283", "bonds_angstrom": {"H285": 0.742}}, {"atom": "H284", "bonds_angstrom": {"C2": 1.097}}, {"atom": "H285", "bonds_angstrom": {"H283": 0.742}}, {"atom": "C2", "bonds_angstrom": {"H284": 1.097, "Si17": 1.861, "Si19": 1.876, "Si16": 1.877}, "bond_angles_degrees": [106.2, 108.5, 108.7, 108.8, 112.1, 112.4]}]}, "near_atoms_in_HSE06_angstrom": {"start": {"H285": [0.3, -2.34, -1.83], "H283": [0.14, -0.41, 1.66], "H284": [0.74, -2.43, -2.42], "O266": [1.77, -1.83, 0.4], "O246": [-2.19, -1.39, 0.33], "O256": [-0.95, 2.25, 1.3], "C2": [0.22, -0.42, 2.76], "O251": [-0.43, -3.26, 0.36], "O223": [-2.41, -0.96, -2.28], "Si206": [1.07, -3.18, 0.92], "Si17": [-1.06, 0.78, 3.38], "C3": [-0.69, 2.5, 2.72], "Si19": [1.96, 0.1, 3.23], "O269": [-0.36, -0.36, -3.86], "C13": [-2.75, 0.25, 2.79], "Si16": [-0.2, -2.14, 3.38], "C11": [1.08, -3.33, 2.76], "O265": [-2.29, -3.53, -2.7], "C32": [-1.04, 0.81, 5.25], "C34": [1.96, 0.1, 5.15], "C31": [-0.2, -2.13, 5.25], "O239": [2.1, -3.87, -3.88], "O221": [-0.36, -4.49, -4.35]}, "top, those over 0.1 Å from the start": {"H285": [0.0, 0.0, 0.0], "H283": [-0.11, 0.23, 0.86], "H284": [0.35, -0.48, 0.73]}, "end, those over 0.1 Å from the start": {"H285": [0.72, -2.41, -2.43], "H283": [0.3, -2.36, -1.82], "H284": [0.14, -0.41, 1.66]}}, "run_times": ["r²SCAN relaxation in our DFT code (282 atoms): 48 s on 16 vCPUs (AMD EPYC).", "r²SCAN single point with a search for lower states in our DFT code, 4 runs (282 to 284 atoms): 100 to 247 s each on 16 vCPUs (AMD EPYC, AMD EPYC 9755, Intel Xeon).", "sketches of the reaction's routes from a model of springs: 4 s on 2 vCPUs (AMD EPYC).", "searches for saddles and their ends with a learned potential, and not DFT (284 atoms): 25 s on one shared H100.", "r²SCAN single point in our DFT code, 2 runs (284 atoms): 38 to 46 s each on 16 vCPUs (Intel Xeon).", "r²SCAN relaxation of a reaction's end in our DFT code, 4 runs (284 atoms): 133 to 336 s each on 16 vCPUs (AMD EPYC 9755, Intel Xeon).", "search of the reaction's routes with the learned potential PET-MAD (284 atoms): 1,431 s on 16 vCPUs (AMD EPYC).", "r²SCAN elastic band in our DFT code (284 atoms): 2,421 s on 16 vCPUs (Intel Xeon).", "HSE06 relaxation in our DFT code (282 atoms): 221 s on 16 vCPUs (AMD EPYC).", "HSE06 single point with a search for lower states in our DFT code (282 atoms): 29 s on one H200.", "HSE06 relaxation of a reaction's end in our DFT code, 2 runs (284 atoms): 253 to 339 s each on 16 vCPUs (Intel Xeon).", "HSE06 elastic band in our DFT code (284 atoms): 120 s on one H100.", "HSE06 single point with a search for lower states in our DFT code, 3 runs (284 atoms): 598 to 1,155 s each on 32 vCPUs (AMD EPYC, Intel Xeon).", "HISS single point with a search for lower states in our DFT code, 3 runs (284 atoms): 450 to 864 s each on 32 vCPUs (AMD EPYC, AMD EPYC 9755).", "HISS single point with a search for lower states in our DFT code (282 atoms): 53 s on one H200.", "RPBE single point with a search for lower states in our DFT code, 4 runs (282 to 284 atoms): 92 to 218 s each on 16 vCPUs (AMD EPYC, Intel Xeon).", "r²SCAN+rVV10 single point with a search for lower states in our DFT code, 4 runs (282 to 284 atoms): 80 to 228 s each on 16 vCPUs (AMD EPYC, AMD EPYC 9755, Intel Xeon).", "r²SCAN displacements of hydrogen in our DFT code, 3 runs (284 atoms): 584 to 726 s each on 16 vCPUs (Intel Xeon)."]}